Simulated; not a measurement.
{"step": "Ti(NH)Cl3* + H* → Ti(NH)Cl2* + HCl*", "face": "TiN(100)", "about": "Part of a network of reactions for the thermal atomic layer deposition of TiN on itself. The slab was cut from the crystal at rev-vdW-DF2's lattice (a = 4.230 Å), and is 6.4 Å thick, with its lowest 50% of atoms held and N and Ti outermost. In rev-vdW-DF2 it had the lowest surface energy of 6 endings with the film's own formula, of 6 low-index faces that aren't polar, each in its smallest cell. In rev-vdW-DF2's tests of this slab with Cl, CO and an adatom, a finer k-mesh than the energies' moved an energy of adsorption by up to 0.03 eV (1.4%), a wider cell (where the site was the same) by 0.010 eV (0.5%), and more held layers by 0.12 eV (6.2%), where the percentages are of those energies' mean size. Its low work function can bring the program's warning of density in the vacuum, but 7.5 Å more vacuum moved the energies of NH₃, NH₂ and Br by under 0.001 eV (0.1% of their binding). Vibrations are taken on a rigid slab, so by the reduced mass the stretch of a bond to one of its N, other than H's, can be a quarter or more too low.", "method": "Plane-wave PAW DFT in our DFT code. rev-vdW-DF2 made the structures and vibrations, from starts that learned potentials proposed, and r²SCAN+rVV10, optB88-vdW and RPBE are single points on those structures. optB88-vdW is close kin to rev-vdW-DF2, so their agreement shows little, and RPBE has no dispersion, so it binds large fragments too weakly. A star marks what is adsorbed. Each fragment is alone in its cell on a clean face, where a film that grows is crowded and rough. Energies are electronic, with no zero-point energy unless they say so. The slab is Ti48N48, with its lowest 48 atoms held, in a cell of 1.07 nm² by 22.5 Å, with a dipole correction. Its k-mesh is 2×2 shifted for structures and 3×3 for energies, which are extrapolated from a Gaussian smearing of 0.2 eV. Each energy had a search for lower electronic states. rev-vdW-DF2's also tested for a magnet, and the other methods have spin only where it found one. Wavenumbers are with the slab held still, so by the reduced mass the stretch of a bond to one of its atoms is too low, by up to about half where that atom is much the lighter. Reactants and products are each at their lowest found, and apart, from runs that aren't among those timed here. Atoms count as bonded within 1.22 times the sum of their covalent radii plus 0.1 Å, and hollows of different stacking aren't told apart.", "search": "The learned potential PET-MAD began 36 scans and 80 guesses with the bonds half made, and refined the lowest. Another learned potential climbed from 32 copies of the lowest tops. DFT tried 1 of the lowest paths, and a lower one may exist. Moves between sites and conformers are taken to be faster than the step. One calculator jumped between all these structures, which is the likely cause of any warning on its trajectory's energy.", "known_errors": ["Against 15 barriers of small molecules on Ru, Rh, Ir and NiAl, derived from measurements (three are those of functionals that match molecular beams, one of them RPBE), the mean absolute error was 0.41 eV (46% of the mean size) in rev-vdW-DF2, 0.50 (55%) in r²SCAN+rVV10, 0.35 (39%) in optB88-vdW and 0.16 (18%) in RPBE. On average rev-vdW-DF2 put the 7 from the gas 0.56 eV (77%) too low, the 5 splittings on the surface 0.29 eV (31%) too low and the 3 recombinations 0.28 eV (22%) too high. In rev-vdW-DF2, 29 differences between them of over 0.2 eV (0.87 on average) were 58% off, and 86% had the right sign. So rev-vdW-DF2 missed our pass mark (0.2 eV and 25%, with differences under 50% off and 85% right in sign). RPBE met it. Trends between faces are barely tested. No measured case had a halogen, a precursor or a large ligand, or was on Mo or a silicide.", "In all 26 whole reactions that were checked against tabulated enthalpies (of metal halides, carbonyls and RuO₄), all four methods put the way from the gaseous precursor to the film too far uphill, by a mean 1.6 to 1.9 eV a molecule (47% to 57% of the mean size). Their spread doesn't show this error, and how it's shared among the steps is unknown.", "A random 162 steps were searched again on PET-MAD alone, about three times as hard and from another seed. In rev-vdW-DF2 its top was over 0.1 eV lower (about 14% of a typical barrier) in 24, and that much higher in 11. Only 10 of the lower ones were converged saddles that lead to the products, and those were at most 0.5 eV lower.", "As a test of the program alone, VASP made r²SCAN+rVV10 single points on the same structures for 1099 steps of smaller fragments without spin. Its barriers differed from our DFT code's by a mean 0.004 eV (0.6% of their mean size), and by at most 0.03."], "outcome": "On the lowest proposed path DFT couldn't converge this step's saddle, so the barrier is only an estimate, which may be too high or too low. The top is no stationary point: DFT relaxed it with its reacting coordinates held where PET-MAD's path was highest, and with springs on any other bond within the adsorbate that was about to part. Its distances from the slab were held too, as a first relaxation slid away from that point or was otherwise unsound. ", "in_rev-vdW-DF2": {"apart": {"Ti(NH)Cl3*": "Ti to 1 N and 4 Ti; Cl to 1 Ti (×3); N to 1 Ti", "H*": "H to 1 Ti", "Ti(NH)Cl2*": "Ti to 1 N and 4 Ti; Cl to 1 Ti (×2); N to 1 Ti"}, "at_the_top": {"bonds_to_the_slab_Å": {"Ti1–N(s)": [2.05], "Ti1–Ti(s)": [2.73, 2.84, 3.17, 3.21], "Cl2–Ti(s)": [2.59], "Cl4–Ti(s)": [2.82], "N5–Ti(s)": [2.24, 2.48]}, "own_bonds_Å": {"Ti1–Cl2": 2.35, "Ti1–Cl3": 2.29, "Ti1–N5": 1.84, "N5–H6": 1.03, "Cl4–H7": 1.3}, "bader_charge_e": -0.65, "bader_charges_e": {"Ti1": 1.63, "Cl2": -0.67, "Cl3": -0.66, "Cl4": -0.35, "N5": -1.28, "H6": 0.35, "H7": 0.32}, "work_function_eV": {"clean": 3.17, "with_it": 4.13}, "d_band_centre_of_the_bonded_atoms_when_clean_eV": 0.79, "largest_move_of_a_slab_atom_Å": 0.19, "wavenumbers_cm-1": "34i 45 50 66 74 109 114 125 168 178 216 285 308 337 379 387 600 672 717 2615 3364"}}, "notes": ["HCl* has no energy, as it relaxed to Cl* + H*."], "run_times": ["a search for a fragment's poses with the learned potential PET-MAD (102 atoms): 626 s on 16 vCPUs (Intel Xeon).", "a search for a step's saddles with the learned potential PET-MAD (103 atoms): 2,043 s on 16 vCPUs (AMD EPYC).", "rev-vdW-DF2 search for a saddle and its ends in our DFT code, with the learned potential PET-MAD choosing the steps (103 atoms): 5,294 s on 16 vCPUs (Intel Xeon).", "rev-vdW-DF2 relaxation of a slab in our DFT code (96 atoms): 72 s on 16 vCPUs (Intel Xeon).", "rev-vdW-DF2 single point on a slab in our DFT code, with a search for lower electronic states, 3 runs (96 to 103 atoms): 50 to 317 s each on 16 vCPUs (AMD EPYC, Intel Xeon).", "r²SCAN+rVV10 single point on a slab in our DFT code, with a search for lower electronic states, 2 runs (96 to 103 atoms): 131 to 212 s each on 16 vCPUs (AMD EPYC, Intel Xeon).", "optB88-vdW single point on a slab in our DFT code, with a search for lower electronic states, 2 runs (96 to 103 atoms): 50 to 105 s each on 16 vCPUs (AMD EPYC, Intel Xeon).", "RPBE single point on a slab in our DFT code, with a search for lower electronic states, 2 runs (96 to 103 atoms): 47 to 53 s each on 16 vCPUs (AMD EPYC, Intel Xeon).", "searches for saddles and their ends with a learned potential, and not DFT (103 atoms): 19 s on one shared H100.", "rev-vdW-DF2 relaxation of a held top in our DFT code, with the learned potential PET-MAD choosing the steps (103 atoms): 229 s on 16 vCPUs (Intel Xeon).", "rev-vdW-DF2 force constants of an adsorbate by finite differences in our DFT code, 2 runs (103 atoms): 196 to 892 s each on 16 vCPUs (AMD EPYC)."]}